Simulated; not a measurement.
{"formula": "TlSb", "space_group": "C2/m", "property": "orbital make-up of the electronic states", "method": {"name": "r²SCAN+rVV10, with Löwdin's projections of the states", "program": "our DFT code", "known_error": "In our tests on 61 crystals, our DFT code and VASP agreed within 0.05 eV on a centre and 1 point on a share nine times in ten, but another choice of orbitals often changes a share by 10 to 60% of itself, and typically moves a centre by 0.1 eV, or by 0.3 for an early metal's d and 0.7 for a metal's p."}, "notes": ["Our DFT code projects the states on free atoms' orbitals, made orthogonal by Löwdin's method, and our own script averages over energy, so counts and shares are approximate.", "A shell's centre is the mean energy of the middle 80% of its filled states, over all its element's atoms, and its marks are the means around their 10% and 90% points. Its count includes its share of the bonds, so a formally empty shell has one too.", "Energies are from the Fermi level, and states are counted down to −17 eV. A shell may have gaps between its marks, so its centre is a mean and needn't be a level. Weight in a distant band can pull a mark far out, and the centre too.", "Densities of states are of both spins, and are converged to about 5%, except beside narrow peaks and in dips. Those at the Fermi level are averaged over about 0.1 eV, so beside a steep edge they take in its tail.", "The rest of the states lies in shells that aren't named, such as most elements' outer s, or in no orbital, as between the atoms.", "These states are calculated without spin–orbit coupling, which would split Sb 5p and Tl 6p."], "values": {"filled_shells": {"Tl 6s": {"electrons_per_atom": 1.8, "centre_eV": -5.61, "lower_mark_eV": -7.9, "upper_mark_eV": -1.9}, "Tl 6p": {"electrons_per_atom": 1.3, "centre_eV": -4.0, "lower_mark_eV": null, "upper_mark_eV": -0.7}, "Sb 5s": {"electrons_per_atom": 1.7, "centre_eV": -9.09, "lower_mark_eV": -11.8, "upper_mark_eV": -4.5}, "Sb 5p": {"electrons_per_atom": 3.2, "centre_eV": -2.89, "lower_mark_eV": -7.7, "upper_mark_eV": -0.8}}, "states_at_the_fermi_level_per_eV_per_atom": 0.3, "mean_states_per_eV_per_atom_in_ranges_from_the_fermi_level": {"−1.5 to 0 eV": 0.38, "−0.3 to 0 eV": 0.3, "0 to 0.3 eV": 0.31, "0 to 1.5 eV": 0.49}, "shares_at_the_fermi_level_percent": {"Sb 5p": 54, "Tl 6p": 31, "Tl 6s": 8, "Sb 5s": 5, "the rest": 2}, "states_at_the_fermi_level_per_eV_per_atom_of_its_element": {"Tl 6s": 0.049, "Tl 6p": 0.18, "Sb 5s": 0.027, "Sb 5p": 0.32}}, "structure": {"cell": {"a": 12.651, "b": 4.065, "c": 5.167, "beta": 108.51}, "sites": [["Tl", "4i", 0.0994, 0, 0.315], ["Sb", "4i", 0.3304, 0, 0.1339]], "relaxed_in": "r²SCAN+rVV10", "starting_structure": "a calculated one from the Alexandria database"}, "ground_state": {"method": "r²SCAN+rVV10", "program": "our DFT code", "energy_above_hull_meV_per_atom": 31, "magnetic_order": "none"}, "notes_on_the_results": {"notes": ["Part of Tl 6p lies far down, among the s bands, which pull its lower mark down to −10.4 eV, so that isn't given as a value.", "Within 1.5 eV of the Fermi level the density of states, per eV and atom and averaged over about 0.1 eV, is highest (0.65) at +1.05 eV. Within 1.5 eV of the Fermi level it is lowest (0.29) at +0.05 eV."]}, "run_times": {"this_property": ["Our DFT code, r²SCAN+rVV10 single point with density of states (4 atoms, 567 k-points, 4,046-point k-mesh for the density of states): 31 s on 16 vCPUs (Intel Xeon)."]}}